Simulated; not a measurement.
{"formula": "LaMnCoSi2", "space_group": "I-4m2", "property": "surface energy and work function", "of": {"face": "(1 0 3)", "terminations": ["Mn, with Si at 0.34 Å beneath it as cut", "Co, with Si at 0.34 Å beneath it as cut"]}, "method": {"name": "r²SCAN on a slab", "program": "dft", "known_error": "In our r²SCAN tests on four faces of Fe and Ni, work functions were 0.25 to 1.0 eV too low, and Fe's mean surface energy matched measurement; other magnets' are untested."}, "notes": ["The slab was started in the crystal's magnetic order, and no other was tried at the face.", "The surface stress is rough: in our test on one face of a metal, it went from 0.8 to 1.9 N/m with the mesh and the thickness.", "The moments are sizes, for each element's outermost atoms, however deep those lie. Each is within a sphere whose radius is about 0.4 of its atom's shortest bond, so a change in that bond at the face changes the value by that alone.", "The cut breaks 12.2 La–Si (3.17 Å), 9.2 La–Co (3.29 Å), 9.2 La–Mn (3.29 Å), 6.1 Mn–Co (2.89 Å), 3.1 Co–Si (2.41 Å), 3.1 Mn–Si (2.41 Å) and 3.1 Si–Si (2.60 Å) bonds per nm², for the two new faces together.", "The slab's two sides differ, so its energy and stress are their means, and any pair of numbers is in the order of the terminations.", "The slab is bare and stoichiometric. A learned potential (PET-OMat) chose its cut and starting positions, from which r²SCAN relaxed it, with its middle held. A reconstruction may have been missed, and no other thickness was tried.", "The remaining notes are on the crystal's structure and ground state.", "r²SCAN puts the magnetic metals Cr, Fe and Co too low in energy beside many of their compounds, so one that has been made can seem unstable, most of all where that element is among its competing phases.", "r²SCAN can give a metal moments that are too large, or that the real one lacks, and can choose the wrong order."], "values": {"mean_surface_energy_J_per_m2": 1.32, "work_function_eV": [3.4, 3.74], "mean_tensile_surface_stress_averaged_over_directions_N_per_m": 0.3, "outer_atoms_move_out_from_slab_middle_A": [{"Mn": -0.07}, {"Co": -0.34}], "moment_within_spheres_of_topmost_atoms_μB": [{"Mn": 3.68, "Co": 1.31}, {"Mn": 3.13, "Co": 1.6}], "their_moment_within_spheres_in_the_crystal_μB": [{"Mn": 3.26, "Co": 1.24}, {"Mn": 3.26, "Co": 1.24}]}, "structure": {"cell": {"a": 4.091, "c": 10.289}, "sites": [["La", "2a", 0, 0, 0], ["Mn", "2c", 0, 0.5, 0.25], ["Co", "2d", 0, 0.5, 0.75], ["Si", "4e", 0, 0, 0.3738]], "relaxed_in": "r²SCAN", "starting_structure": "a calculated one from the Open Quantum Materials Database", "slab": {"atoms": 40, "thickness_A": 10.5, "surface_cell": {"a": 4.09, "b": 16.01, "gamma": 90.0}}}, "ground_state": {"method": "r²SCAN", "program": "dft", "energy_above_hull_meV_per_atom": 27, "magnetic_order": "antiferromagnetic"}, "notes_on_the_results": {"notes": ["Another cut of this face gives 1.44 J/m², as the mean of its two sides."]}, "run_times": {"this_property": ["The learned potential PET-OMat, first guess at the structure, which DFT may not use (10 atoms): 11 s on 4 vCPUs (AMD EPYC).", "The learned potential PET-OMat, screening and relaxations of candidate slabs, 3 runs (at most 96 atoms): from 39 s (1 face) to 2.7 min (13 faces) on 16 vCPUs, summing to 4.5 min.", "r²SCAN relaxation in a fixed cell, 5 runs (spin-polarised, cell with vacuum): from 85 s (20 atoms, 81 k-points, 5 steps) to 2.7 min (40 atoms, 49 k-points, 4 steps) on 16 vCPUs (Intel Xeon), summing to 9.6 min.", "r²SCAN relaxation in a fixed cell (80 atoms, 15 k-points, spin-polarised, cell with vacuum, 6 steps): 13 min on 32 vCPUs (Intel Xeon).", "r²SCAN single point, 11 runs (spin-polarised): from 27 s (10 atoms, 1,400 k-points) to 25 min (80 atoms, 28 k-points, cell with vacuum) on 16 vCPUs, summing to 44 min.", "Together these used 23 vCPU-hours.", "These runs were for 6 cuts of its faces together."]}}